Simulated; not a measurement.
{"formula": "AgCu3F6", "space_group": "C2/m", "property": "surface energy and work function", "of": {"face": "(2 0 -1)", "termination": "2 F, with F at 0.66 Å beneath it as cut", "pattern": "2 of 2 that end so"}, "method": {"name": "r²SCAN on a slab", "program": "dft", "known_error": "In our r²SCAN tests on four faces of Fe and Ni, work functions were 0.25 to 1.0 eV too low, and Fe's mean surface energy matched measurement; other magnets' are untested."}, "notes": ["The slab was started in the crystal's magnetic order, and no other was tried at the face.", "The surface stress is rough: in our test on one face of a metal, it went from 0.8 to 1.9 N/m with the mesh and the thickness.", "The moments are sizes, for each element's outermost atoms, however deep those lie. Each is within a sphere whose radius is about 0.4 of its atom's shortest bond, so a change in that bond at the face changes the value by that alone.", "The cut breaks 9.0 Cu–F (1.97 Å) and 4.5 Ag–F (2.65 Å) bonds per nm², for the two new faces together.", "The slab is bare and stoichiometric. A learned potential (PET-OMat) chose its cut and starting positions, from which r²SCAN relaxed it, with its middle held. A reconstruction may have been missed, and no other thickness was tried.", "The remaining notes are on the crystal's structure and ground state.", "Without a U, r²SCAN can turn an insulating oxide or halide with moments into a metal.", "r²SCAN can give a metal moments that are too large, or that the real one lacks, and can choose the wrong order."], "caution": "Some of these results are doubtful; see the notes after them.", "structure": {"cell": {"a": 10.783, "b": 7.244, "c": 3.197, "beta": 92.26}, "sites": [["Ag", "2a", 0, 0, 0], ["Cu", "2b", 0, 0.5, 0], ["Cu", "4f", 0.25, 0.25, 0.5], ["F", "4i", 0.1835, 0, 0.474], ["F", "8j", 0.1204, 0.3075, 0.8974]], "relaxed_in": "r²SCAN", "starting_structure": "a calculated one from the Alexandria database", "slab": {"atoms": 80, "thickness_A": 11.2, "surface_cell": {"a": 7.24, "b": 12.32, "gamma": 90.0}}}, "values": {"surface_energy_J_per_m2": 0.32, "work_function_eV": 4.97, "tensile_surface_stress_averaged_over_directions_N_per_m": 1.1, "outer_atoms_move_out_from_slab_middle_A": {"F": -0.47}, "moment_within_spheres_of_topmost_atoms_μB": {"Cu": 0.53}, "their_moment_within_spheres_in_the_crystal_μB": {"Cu": 0.54}}, "ground_state": {"method": "r²SCAN", "program": "dft", "energy_above_hull_meV_per_atom": 73, "magnetic_order": "ferromagnetic", "kind_of_order_is_decided_in_this_method": false}, "notes_on_the_results": {"notes": ["The atoms of so soft a crystal can stay where the learned potential left them, with forces under the limit, so the outer atoms' moves are unsure.", "Another cut of this face gives 0.32 J/m².", "The remaining notes are on the crystal's structure and ground state.", "The crystal's relaxation began in space group Cmmm with 10 atoms in the primitive cell, and didn't keep that symmetry.", "The magnetic order is undecided, since the lowest states are too close to rank with confidence.", "The ground state's Fermi level lies about 0.3 eV above a gap of about 0.6 eV, with 1 electron between them for every 10 atoms."]}, "run_times": {"this_property": ["The learned potential PET-OMat, first guess at the structure, which DFT may not use (40 atoms): 58 s on 4 vCPUs (AMD EPYC).", "The learned potential PET-OMat, screening and relaxations of candidate slabs, 3 runs: from 7 s (at most 118 atoms) to 4.6 min (at most 96 atoms, 3 faces) on 16 vCPUs (AMD EPYC), summing to 7.3 min.", "r²SCAN relaxation in a fixed cell, 3 runs (spin-polarised, cell with vacuum, 5 steps): from 60 s (40 atoms, 25 k-points) to 2.9 min (80 atoms, 15 k-points) on 16 vCPUs (AMD EPYC), summing to 5.7 min.", "r²SCAN single point, 5 runs (spin-polarised): from 86 s (40 atoms, 64 k-points, cell with vacuum) to 7.8 min (80 atoms, 40 k-points, cell with vacuum) on 16 vCPUs, summing to 24 min.", "Together these used 9.8 vCPU-hours.", "These runs were for 3 cuts of its faces together."]}}